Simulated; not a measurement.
{"formula": "RbHIBr", "space_group": "Pm", "property": "spin–orbit splittings at the band edges", "method": {"name": "r²SCAN with spin–orbit coupling", "program": "dft", "known_error": "In our tests on 11 semiconductors with no atom heavier than tellurium, r²SCAN's split-off energies were typically 5% under the measured ones (in Carrier and Wei, arXiv:cond-mat/0403409), while its gaps are usually too narrow, and its spin splittings have had only one test against measurement (Sakano et al., arXiv:1205.3005)."}, "notes": ["The bands, and so the gap, were made self-consistent with spin–orbit coupling, with no atom moved.", "Coordinates of k are in the reciprocal axes of the conventional cell.", "The remaining notes are on the crystal's structure and ground state.", "The gap of a halide in r²SCAN+rVV10 is typically 25 to 35% too narrow, by our tests.", "With spin–orbit coupling a gap in r²SCAN+rVV10 is usually too narrow, so it needn't be nearer the real one than the gap without."], "structure": {"cell": {"a": 5.882, "b": 4.611, "c": 5.454, "beta": 98.37}, "sites": [["Rb", "1a", 0, 0, 0], ["H", "1b", 0.2535, 0.5, 0.6907], ["I", "1b", 0.5024, 0.5, 0.9848], ["Br", "1b", 0.0151, 0.5, 0.4977]], "relaxed_in": "r²SCAN+rVV10", "starting_structure": "a calculated one from the Alexandria database"}, "values": {"r²SCAN_gap_without_the_coupling_eV": 4.44, "r²SCAN_gap_with_the_coupling_eV": 4.24, "valence_top_at": "Γ", "conduction_bottom_at": "Γ", "valence_spin_splitting_meV": 0, "valence_spin_splitting_coefficient_α_eV_Å": 0.06, "conduction_spin_splitting_meV": 0, "conduction_spin_splitting_coefficient_α_eV_Å": 0.09}, "ground_state": {"method": "r²SCAN+rVV10", "program": "dft", "energy_above_hull_meV_per_atom": 56, "magnetic_order": "none"}, "notes_on_the_results": {"notes": ["Without the coupling, the valence edge at the zone-boundary point k = (0.5, 0.5, −0.5) has three levels within 880 meV. With it, the second pair of levels there lies 278 meV lower than the first, and the third 1.20 eV lower. The closest fit to one threefold level has a split-off energy of 714 meV. That doesn't count as a value, since levels so far apart may be unrelated, and fit by chance.", "Without the coupling, the conduction edge isn't a threefold level that lies clear of the other bands, so it gets no split-off energy.", "Spins at the valence edge: the band's two branches lie within 1 meV of each other. Near Γ they part by 2αk, with a linear coefficient α of 0.06 eV Å across [2 0 −3] and next to nothing along it. The spins mix Rashba's pattern with Dresselhaus's. Their component along any one axis makes up at most 87% of their squared length, with each direction of k weighted by its splitting squared. But the spin–orbit field that splits the branches keeps less to one axis than the spins do, since they follow it more fully along some axes than along others. The field's share, which is the largest α² over the sum of α² along α's three principal axes, is 56%, and counts as the overall share. Rashba's pattern makes up 39% of the spins' squared length, with the same weights.", "Spins at the conduction edge: the band's two branches lie within 1 meV of each other. Near Γ they part by 2αk, with a linear coefficient α of 0.09 eV Å roughly along [1 0 0], under 0.05 along [0 1 0], and next to nothing at right angles to both. The spins circle round the point at right angles to k, in Rashba's pattern. Their component along any one axis makes up at most 79% of their squared length, with each direction of k weighted by its splitting squared. Rashba's pattern makes up 88% of the spins' squared length, with the same weights."]}, "run_times": {"this_property": ["r²SCAN single point, 2 runs (4 atoms): 6 s (60 k-points) and 10 s (280 k-points) on 4 vCPUs (Intel Xeon).", "r²SCAN single point with band energies, 2 runs (4 atoms, 60 k-points): 10 s (bands at 30 k-points) and 15 s (bands at 126 k-points) on 4 vCPUs (Intel Xeon).", "r²SCAN+SOC single point with band energies (4 atoms, 60 k-points, with a search for the band edges over many further k-points): 17 s on 16 vCPUs (Intel Xeon).", "Together these used 7.3 vCPU-minutes."]}}